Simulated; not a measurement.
{"formula": "Hf6CrTe2", "space_group": "P-62m", "property": "orbital make-up of the electronic states", "method": {"name": "r²SCAN, with Löwdin's projections of the states", "program": "our DFT code", "known_error": "In our tests on 61 crystals, our DFT code and VASP agreed within 0.05 eV on a centre and 1 point on a share nine times in ten, but another choice of orbitals often changes a share by 10 to 60% of itself, and typically moves a centre by 0.1 eV, or by 0.3 for an early metal's d and 0.7 for a metal's p."}, "notes": ["Our DFT code projects the states on free atoms' orbitals, made orthogonal by Löwdin's method, and our own script averages over energy, so counts and shares are approximate.", "A shell's centre is the mean energy of the middle 80% of its filled states, over all its element's atoms, and its marks are the means around their 10% and 90% points. Its count includes its share of the bonds, so a formally empty shell has one too.", "Energies are from the Fermi level, and states are counted down to −17 eV. A shell may have gaps between its marks, so its centre is a mean and needn't be a level. Weight in a distant band can pull a mark far out, and the centre too.", "Densities of states are of both spins, and are converged to about 5%, except beside narrow peaks and in dips. Those at the Fermi level are averaged over about 0.1 eV, so beside a steep edge they take in its tail.", "The rest of the states lies in shells that aren't named, such as most elements' outer s, or in no orbital, as between the atoms. Most metals' empty p shells aren't projected on, so their neighbours' counts and shares take in part of that weight.", "These states are calculated without spin–orbit coupling, which would split Hf 5d and Te 5p.", "The remaining notes are on the crystal's structure and ground state.", "r²SCAN can give a metal moments that are too large, or that the real one lacks, and can choose the wrong order.", "r²SCAN puts the magnetic metals Cr, Fe and Co too low in energy beside many of their compounds, so this crystal's energy above the hull may be too high."], "structure": {"cell": {"a": 7.712, "c": 3.642}, "sites": [["Hf", "3f", 0.3993, 0, 0], ["Hf", "3g", 0.7567, 0, 0.5], ["Cr", "1a", 0, 0, 0], ["Te", "2d", "1/3", "2/3", 0.5]], "relaxed_in": "r²SCAN", "starting_structure": "a calculated one from the Alexandria database"}, "values": {"filled_shells": {"Hf 5d": {"electrons_per_atom": 3.2, "centre_eV": -2.15, "lower_mark_eV": -6.0, "upper_mark_eV": -0.5}, "Cr 3d": {"electrons_per_atom": 5.1, "centre_eV": -2.0, "lower_mark_eV": -2.9, "upper_mark_eV": -0.6}, "Te 5s": {"electrons_per_atom": 1.5, "centre_eV": -13.57, "lower_mark_eV": -14.1, "upper_mark_eV": -10.8}, "Te 5p": {"electrons_per_atom": 4.1, "centre_eV": -5.48, "lower_mark_eV": -7.1, "upper_mark_eV": -2.9}}, "states_at_the_fermi_level_per_eV_per_atom": 0.57, "mean_states_per_eV_per_atom_in_ranges_from_the_fermi_level": {"−1.5 to 0 eV": 0.74, "−0.3 to 0 eV": 0.56, "0 to 0.3 eV": 0.61, "0 to 1.5 eV": 0.78}, "shares_at_the_fermi_level_percent": {"Hf 5d": 75, "Cr 3d": 14, "Te 5p": 2, "the rest": 9}, "states_at_the_fermi_level_per_eV_per_atom_of_its_element": {"Hf 5d": 0.64, "Cr 3d": 0.72, "Te 5s": 0.009, "Te 5p": 0.048}}, "ground_state": {"method": "r²SCAN", "program": "our DFT code", "energy_above_hull_meV_per_atom": 65, "magnetic_order": "antiferromagnetic"}, "notes_on_the_results": {"notes": ["Within 1.5 eV of the Fermi level the density of states, per eV and atom and averaged over about 0.1 eV, is highest (1.08) at the upper end of that range. Within 1.5 eV of the Fermi level it is lowest (0.46) at −0.35 eV."]}, "run_times": {"this_property": ["Our DFT code, r²SCAN single point with density of states (18 atoms, 150 k-points, 810-point k-mesh for the density of states, spin-polarised): 3.5 min on 16 vCPUs (AMD EPYC)."]}}